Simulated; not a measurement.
{"material": "amorphous Al₀.₅Hf₀.₅O₁.₀₇N₀.₄₆ on GaN", "family": "amorphous insulators on GaN and silicon carbide", "design": {"channel": "GaN", "host": "Al", "guest": "Hf", "share": 0.5, "nitrogen": 0.3}, "what": "one cell of amorphous Al₀.₅Hf₀.₅O₁.₀₇N₀.₄₆", "formula": "Al22Hf22N20O47", "method": "Quenched from the melt with the learned potential PET-MAD, which also gave the vibrations, and relaxed with its cell in r²SCAN (our DFT code). The gap with vibrations is from one snapshot, so its difference from the gap at rest is noisy. A gap is at Γ. It passes over one filled level for every 20 anions, and up to as many empty ones that are spread over fewer than ten atoms. The optical permittivity is from r²SCAN in VASP.", "check_against_measurements": {"summary": "Barriers for holes were compared with 18 photoemission values from three groups, mostly of simple oxides on GaN. A change of insulator within one group's values was 0.63 eV off, against 1.03 eV for predicting no change, but among the metal oxides alone it was hardly better than predicting no change. Barriers for electrons failed the same check (1.6 eV off, no better than no change), and oxynitrides, the interface's own dipole and the other properties are unchecked.", "properties": {"barrier for holes": {"bar": "missed, with an error in a change of 0.63 eV, where 0.5 was allowed and predicting no change gives 1.03", "least_change_taken_as_resolved": "0.65 eV"}}, "failed": {"barrier for electrons": "an error in a change of 1.63 eV, against a bar of 0.50 and 1.60 for predicting no change"}}, "known_limit": "Against 12 measured cases on GaN and SiC, ten of this method's conduction edges were within about 0.8 eV, as often high as low. MgO's was about 3 eV too low, and that of an oxide of Al and Ti 1.5 eV too high. So a change in the barrier for electrons between insulators was no better than predicting none.", "caveats": ["By our own rule, a cell is partly crystallised if its cations' strongest Bragg peak is over half a perfect crystal's. Glassy ones have 0.15 to 0.4 of it, and some lie between.", "The hybrid's gaps of these glasses can miss those of real films by about 2 eV either way. Silica's is 9.9 eV against a measured 8.9 (Afanas'ev and Stesmans, 2000), and MgO's barriers on GaN are 2.3 eV for holes and 0.1 for electrons, against a measured 1.2 and 2.8 (Supardan and colleagues, 2019)."], "quench_ps": 13.8, "partly_crystallised": false, "density_g_cm3": 6.677, "optical_permittivity_zz": 4.137, "gap_ev": {"r2scan": 3.561, "hse06": 4.394, "dielectric_dependent_pbe0": 5.065, "dielectric_dependent_pbe0_with_vibrations": 4.867}, "cations": {"Al": {"anions_around": 4.364, "median_bond_angstrom": 1.829}, "Hf": {"anions_around": 6.227, "median_bond_angstrom": 2.151}}, "largest_force_left_ev_angstrom": 0.064, "structure_from_learned_potential": {"lattice_angstrom": [[11.141, 0.0, 0.0], [0.0, 11.141, 0.0], [0.0, 0.0, 11.141]], "sites_fractional": [["Al", 0.0028, 0.2847, 0.3802], ["O", 0.897, 0.7932, 0.6376], ["Hf", 0.7841, 0.6559, 0.6832], ["O", 0.7392, 0.0066, 0.1188], ["Hf", 0.7171, 0.5644, 0.2247], ["Al", 0.3375, 0.436, 0.5462], ["Al", 0.2991, 0.0453, 0.034], ["N", 0.6563, 0.5449, 0.0465], ["O", 0.1068, 0.3401, 0.1363], ["N", 0.2232, 0.413, 0.8871], ["O", 0.3892, 0.7766, 0.7002], ["Hf", 0.4392, 0.1662, 0.2039], ["Hf", 0.7161, 0.2466, 0.3058], ["O", 0.8563, 0.5183, 0.5819], ["O", 0.4038, 0.772, 0.1939], ["N", 0.254, 0.5825, 0.1536], ["N", 0.3233, 0.5531, 0.6606], ["Hf", 0.7833, 0.9095, 0.2634], ["O", 0.976, 0.2503, 0.5424], ["Al", 0.8203, 0.5187, 0.0017], ["O", 0.9198, 0.8813, 0.3852], ["N", 0.1501, 0.7065, 0.778], ["Al", 0.9661, 0.6997, 0.1395], ["Al", 0.4019, 0.6685, 0.3416], ["N", 0.3317, 0.5117, 0.3982], ["O", 0.7923, 0.5806, 0.8516], ["O", 0.4345, 0.4522, 0.0225], ["O", 0.8862, 0.8353, 0.1258], ["O", 0.5847, 0.9025, 0.304], ["O", 0.1854, 0.1225, 0.9459], ["Hf", 0.7748, 0.2451, 0.8734], ["Hf", 0.1406, 0.1267, 0.5707], ["O", 0.407, 0.169, 0.734], ["O", 0.6239, 0.3572, 0.8973], ["O", 0.7391, 0.0681, 0.3619], ["Al", 0.0515, 0.0856, 0.8642], ["Al", 0.0035, 0.3222, 0.6951], ["O", 0.7265, 0.2617, 0.5055], ["Hf", 0.219, 0.7736, 0.1669], ["N", 0.5213, 0.586, 0.253], ["N", 0.5897, 0.2709, 0.1656], ["N", 0.2184, 0.8455, 0.5621], ["Hf", 0.6641, 0.9685, 0.7015], ["Al", 0.0108, 0.5237, 0.5441], ["O", 0.0862, 0.7259, 0.04], ["O", 0.8602, 0.3655, 0.9825], ["Al", 0.5817, 0.81, 0.8821], ["Al", 0.1308, 0.0735, 0.2494], ["Hf", 0.4858, 0.6201, 0.0752], ["Hf", 0.4807, 0.4216, 0.3208], ["O", 0.0111, 0.0825, 0.1503], ["Al", 0.5148, 0.8801, 0.1607], ["N", 0.0216, 0.9203, 0.8685], ["O", 0.3031, 0.0742, 0.5136], ["Hf", 0.256, 0.4207, 0.0765], ["Al", 0.2357, 0.6938, 0.6204], ["Al", 0.6033, 0.0108, 0.4303], ["O", 0.2627, 0.1116, 0.1752], ["Al", 0.6337, 0.7525, 0.4296], ["O", 0.251, 0.8869, 0.0118], ["N", 0.6795, 0.4316, 0.3508], ["O", 0.0495, 0.4335, 0.4127], ["O", 0.5087, 0.1458, 0.3737], ["N", 0.5294, 0.025, 0.5813], ["N", 0.8133, 0.0409, 0.6359], ["O", 0.2556, 0.7296, 0.3492], ["N", 0.4125, 0.1943, 0.9729], ["N", 0.8824, 0.5668, 0.1403], ["O", 0.7306, 0.7285, 0.3029], ["N", 0.8866, 0.2737, 0.2659], ["O", 0.3561, 0.3293, 0.2194], ["O", 0.0598, 0.7045, 0.2667], ["O", 0.7042, 0.8801, 0.4973], ["Hf", 0.4965, 0.6474, 0.6546], ["N", 0.9036, 0.1332, 0.9393], ["Hf", 0.1655, 0.5592, 0.3344], ["Hf", 0.101, 0.8224, 0.4194], ["Hf", 0.6747, 0.4336, 0.5324], ["O", 0.2695, 0.2931, 0.5808], ["O", 0.5226, 0.6492, 0.8679], ["Hf", 0.3544, 0.9424, 0.6454], ["Hf", 0.4371, 0.1924, 0.5499], ["O", 0.5684, 0.7936, 0.041], ["O", 0.6663, 0.6327, 0.5335], ["O", 0.6476, 0.1251, 0.8164], ["O", 0.494, 0.9471, 0.8291], ["O", 0.1086, 0.1643, 0.3805], ["O", 0.029, 0.9783, 0.5497], ["O", 0.4481, 0.0079, 0.1086], ["Al", 0.495, 0.1075, 0.8563], ["Al", 0.5246, 0.3214, 0.018], ["O", 0.8461, 0.2973, 0.7194], ["N", 0.0933, 0.2008, 0.7454], ["Hf", 0.9628, 0.2476, 0.1022], ["N", 0.4954, 0.3749, 0.5169], ["Al", 0.1376, 0.8093, 0.9206], ["O", 0.6256, 0.5147, 0.7085], ["Al", 0.6281, 0.5217, 0.873], ["Al", 0.8651, 0.9238, 0.5314], ["Hf", 0.0685, 0.861, 0.6969], ["Al", 0.194, 0.5317, 0.7771], ["N", 0.1033, 0.6483, 0.5066], ["O", 0.0681, 0.464, 0.684], ["O", 0.7275, 0.894, 0.8773], ["O", 0.2045, 0.0056, 0.7241], ["Al", 0.8323, 0.1904, 0.593], ["O", 0.1598, 0.9203, 0.2744], ["O", 0.6369, 0.7743, 0.7167], ["Hf", 0.8525, 0.9571, 0.9884], ["Hf", 0.2612, 0.2447, 0.8313], ["O", 0.4795, 0.7283, 0.4695]]}, "structure_after_r2scan": {"lattice_angstrom": [[11.234, -0.16, -0.012], [-0.16, 11.125, -0.038], [-0.012, -0.038, 11.051]], "sites_fractional": [["Al", 0.0026, 0.281, 0.3807], ["O", 0.8971, 0.7925, 0.6391], ["Hf", 0.7799, 0.6552, 0.6837], ["O", 0.7421, 0.0065, 0.1196], ["Hf", 0.7157, 0.5672, 0.2252], ["Al", 0.335, 0.4344, 0.5474], ["Al", 0.3007, 0.0477, 0.0301], ["N", 0.6536, 0.5464, 0.0475], ["O", 0.1068, 0.3446, 0.1451], ["N", 0.2236, 0.4096, 0.8854], ["O", 0.3875, 0.7767, 0.6967], ["Hf", 0.4403, 0.1652, 0.2038], ["Hf", 0.7127, 0.2462, 0.3048], ["O", 0.8538, 0.5209, 0.5823], ["O", 0.4041, 0.7724, 0.1939], ["N", 0.2603, 0.5832, 0.1457], ["N", 0.3201, 0.5535, 0.6611], ["Hf", 0.7861, 0.9108, 0.2651], ["O", 0.9751, 0.2464, 0.542], ["Al", 0.8151, 0.5191, 0.0031], ["O", 0.9204, 0.8801, 0.3863], ["N", 0.1499, 0.7073, 0.7786], ["Al", 0.9656, 0.7018, 0.14], ["Al", 0.4, 0.6702, 0.3411], ["N", 0.3278, 0.5106, 0.3976], ["O", 0.7902, 0.5813, 0.8527], ["O", 0.436, 0.4483, 0.0228], ["O", 0.8894, 0.8374, 0.1272], ["O", 0.5862, 0.9015, 0.3049], ["O", 0.1876, 0.1245, 0.9443], ["Hf", 0.7757, 0.2458, 0.874], ["Hf", 0.1436, 0.1252, 0.5694], ["O", 0.4138, 0.1669, 0.7314], ["O", 0.6247, 0.3576, 0.8945], ["O", 0.7426, 0.0691, 0.3649], ["Al", 0.0511, 0.0882, 0.8673], ["Al", 0.0049, 0.318, 0.6955], ["O", 0.722, 0.2626, 0.5092], ["Hf", 0.2209, 0.7729, 0.1656], ["N", 0.521, 0.5895, 0.2556], ["N", 0.5916, 0.2676, 0.1609], ["N", 0.2185, 0.8466, 0.561], ["Hf", 0.6649, 0.9669, 0.6998], ["Al", 0.0076, 0.5236, 0.546], ["O", 0.0853, 0.7257, 0.0401], ["O", 0.8576, 0.3666, 0.9881], ["Al", 0.5815, 0.8107, 0.8825], ["Al", 0.1311, 0.0726, 0.2462], ["Hf", 0.4825, 0.6208, 0.0757], ["Hf", 0.4778, 0.4246, 0.3207], ["O", 0.0102, 0.0852, 0.1498], ["Al", 0.5153, 0.8818, 0.1609], ["N", 0.0233, 0.9213, 0.8697], ["O", 0.3059, 0.0761, 0.5083], ["Hf", 0.2577, 0.4188, 0.0749], ["Al", 0.2368, 0.6959, 0.6212], ["Al", 0.6066, 0.0102, 0.4301], ["O", 0.2633, 0.1106, 0.1734], ["Al", 0.632, 0.7527, 0.429], ["O", 0.2516, 0.8887, 0.0106], ["N", 0.6746, 0.4302, 0.3496], ["O", 0.0472, 0.4312, 0.4154], ["O", 0.5167, 0.1469, 0.3714], ["N", 0.5312, 0.0246, 0.5791], ["N", 0.8156, 0.0411, 0.6377], ["O", 0.2559, 0.7289, 0.3483], ["N", 0.4131, 0.1904, 0.9706], ["N", 0.8785, 0.5686, 0.1428], ["O", 0.7304, 0.7316, 0.3035], ["N", 0.8839, 0.2734, 0.2675], ["O", 0.3579, 0.3261, 0.2184], ["O", 0.0626, 0.7005, 0.2651], ["O", 0.7047, 0.8799, 0.5005], ["Hf", 0.4927, 0.6476, 0.6539], ["N", 0.9047, 0.136, 0.9385], ["Hf", 0.163, 0.5569, 0.3363], ["Hf", 0.1004, 0.8213, 0.4183], ["Hf", 0.6721, 0.4342, 0.5322], ["O", 0.271, 0.2898, 0.5914], ["O", 0.5199, 0.6486, 0.8694], ["Hf", 0.3556, 0.9432, 0.6425], ["Hf", 0.4407, 0.1916, 0.5486], ["O", 0.5682, 0.7949, 0.0419], ["O", 0.6641, 0.6321, 0.531], ["O", 0.6487, 0.1248, 0.8156], ["O", 0.4958, 0.9453, 0.8285], ["O", 0.1086, 0.1637, 0.3792], ["O", 0.0308, 0.975, 0.5517], ["O", 0.4474, 0.0073, 0.1107], ["Al", 0.4972, 0.1054, 0.8548], ["Al", 0.5254, 0.32, 0.0153], ["O", 0.8485, 0.297, 0.7206], ["N", 0.0928, 0.1977, 0.7443], ["Hf", 0.9621, 0.2512, 0.1046], ["N", 0.4912, 0.3788, 0.5167], ["Al", 0.1368, 0.8104, 0.921], ["O", 0.6225, 0.5178, 0.7087], ["Al", 0.6251, 0.5229, 0.8743], ["Al", 0.8671, 0.9225, 0.5344], ["Hf", 0.0697, 0.8612, 0.6985], ["Al", 0.1929, 0.5312, 0.7774], ["N", 0.1042, 0.6462, 0.5049], ["O", 0.0662, 0.4626, 0.6846], ["O", 0.728, 0.8948, 0.8786], ["O", 0.2102, 0.0095, 0.7217], ["Al", 0.8298, 0.1908, 0.5916], ["O", 0.1586, 0.9199, 0.2734], ["O", 0.6348, 0.7739, 0.717], ["Hf", 0.8542, 0.9586, 0.99], ["Hf", 0.264, 0.2435, 0.8233], ["O", 0.4788, 0.7299, 0.4707]]}, "run_times": ["r²SCAN and HSE06 on the channel's crystal in our DFT code (4 atoms): 11 s on 16 vCPUs (Intel Xeon).", "melt, quench and vibrations of the glass with PET-MAD, 6 runs (111 atoms): 2,237 to 5,123 s each on 4 vCPUs (AMD EPYC).", "r²SCAN relaxation of the glass in our DFT code, 6 runs (111 atoms): 168 to 415 s each on 16 vCPUs (AMD EPYC, Intel Xeon).", "levels of the glass in our DFT code, once with HSE06 and twice with dielectric-dependent PBE0, 6 runs (111 atoms): 306 to 1,129 s each on 16 vCPUs (AMD EPYC, Intel Xeon).", "melt and quench of the insulator on the channel with PET-MAD, 10 runs (297 atoms): 852 to 1,817 s each on 16 vCPUs (AMD EPYC, Intel Xeon).", "r²SCAN relaxation of the stack in our DFT code, 10 runs (387 atoms): 419 to 1,019 s each on 16 vCPUs (AMD EPYC, Intel Xeon)."]}